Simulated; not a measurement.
{"reaction": "BiH2(NEtMe) → BiH2 + NEtMe", "what": "Loss of NEtMe from (ethylmethylamido)dihydridobismuth as a radical, in the gas", "ligands": {"NEtMe": "ethylmethylamido"}, "about": "Each species is calculated as one uncharged molecule in vacuum, in its lowest form found, whatever its form in a real solid, liquid or vapour. Molecules are chosen to fill series, and some have never been made.", "series": ["Loss of NEtMe from MH2(NEtMe) as a radical, in the gas", "Loss of X from BiH2X as a radical, in the gas", "Loss of NEtMe from Bi(NEtMe)Z2 as a radical, in the gas"], "method": {"program": "The DFT code, in Gaussian basis sets, with all electrons and scalar relativity (X2C).", "structures": "Shapes, conformers and spins were searched with the learned potential OrbMol-v2. The lowest few of each spin were then relaxed in PBE0-D3(BJ), which also gave the harmonic vibrations. That used x2c-TZVPPall on C and H, and the energies' basis on other atoms.", "energies": "Single points on those structures, each with a search for lower electronic states, in x2c-TZVPPall (quadruple zeta from K on) with added diffuse functions, and with no counterpoise correction. Open shells are unrestricted, and so is a singlet where that lowers it. Each species has the spin that is lowest in ωB97M-V, which is the main method. ωB97M(2) is a double hybrid.", "CCSD(T)": "On restricted Hartree–Fock orbitals, in x2c-TZVPPall, plus MP2's change on going to x2c-QZVPPall with added diffuse functions. Hf to Hg instead have cc-pwCVTZ-PP and cc-pwCVQZ-PP, with core potentials. The valence is correlated, with any shells just under it, and the rest is frozen. It isn't extrapolated to a complete basis.", "thermal_terms": "An ideal gas at 1 bar, of rigid rotors with PBE0-D3(BJ)'s unscaled harmonic vibrations. The entropy of modes under about 100 cm⁻¹ is damped by Grimme's formula. Only one conformer counts, so entropies and free energies of floppy molecules are rough. All the methods share these terms, and the spin–orbit shift.", "charges_and_bond_orders": "Intrinsic charges and spin populations come from the DFT code's own form of intrinsic atomic orbitals, and bond orders are Wiberg–Mayer indices in similar orbitals.", "spin_orbit_coupling": "Its shift is that of self-consistent two-component PBE0, in a triple-zeta basis with spin–orbit core potentials on heavy atoms. A light degenerate radical has its first-order lowering instead, and a free F, Cl or Br atom has its hydride's shift plus that lowering (an atom's from the DFT code's built-in PBE atom)."}, "check_against_measurements": "This reaction counts as unchecked, as the check had too few cases like it. On 36 measured main-group bond enthalpies (nearly all to H, halogens or alkyls, and none of them to Ga or In), ωB97M-V is off by a mean of 10 kJ/mol (3.1%), and passes the marks that were set beforehand.", "check_of_the_search": "Of 139 random reactions that were searched again, with 2.5 times the effort and other random starts, 0 of 263 species and 2 of 32 saddles came out over 4 kJ/mol lower. The largest fall in a barrier was 41 kJ/mol (13%). The reaction enthalpies moved by a mean of 0.1 kJ/mol (0.04%). That leaves out 1 whose repeat hadn't ended.", "products_less_reactants": {"enthalpy_at_298_K_kJ_per_mol": {"ωB97M-V": 158.4, "PBE0-D3(BJ)": 154.8, "r²SCAN-D4": 143.0, "ωB97M(2)": 170.8, "CCSD(T)": 170.1}, "agreement": "The 5 values agree on its sign. They span 28 kJ/mol, or 18% of ωB97M-V's.", "its_parts_kJ_per_mol": {"ωB97M-V electronic energy": 179.6, "spin–orbit shift": -8.9, "PBE0-D3(BJ) zero-point energy": -16.9, "heating to 298 K": 4.5}, "PBE0-D3(BJ)_entropy_at_298_K_J_per_mol_K": 175, "ωB97M-V_Gibbs_energy_at_1_bar_kJ_per_mol": {"298 K": 106, "500 K": 71, "700 K": 37}, "D3(BJ)_dispersion's_part_of_PBE0's_value_kJ_per_mol": 14.1}, "the_broken_bond_in_PBE0-D3(BJ)": {"ligand": "NEtMe", "distances_Å": {"Bi–N": 2.153}, "bond_order": 0.86, "relaxed_force_constant_N_per_m": 205, "ligand's_intrinsic_charge_e": -0.32, "ligand's_Bader_charge_e": -0.45, "electronic_energy_to_part_the_unrelaxed_fragments_kJ_per_mol": 180, "their_relaxation_afterwards_kJ_per_mol": {"the rest": 0, "the ligand": -4}}, "ceilings_on_the_rate": {"method": "A rough ceiling, as no path was searched: the equilibrium constant, times the rate at which the two products would rejoin if every collision of hard spheres 5 Å across did so, and at most kT/h. A barrier to rejoining, a change of spin or the need to line up makes the real rate lower, perhaps by powers of ten. It's the forward rate alone, in the high-pressure limit, so a small molecule at a reactor's pressure can be far slower, and a surface far faster. The rates aren't checked against measurements, and an error of 10 kJ/mol changes one 8-fold at 300 °C. The methods share their entropies, whose error can be tenfold too, and isn't in the spread.", "200 °C": {"log10_of_the_rate_per_s": {"ωB97M-V": 1.4, "PBE0-D3(BJ)": 1.8, "r²SCAN-D4": 3.1, "ωB97M(2)": 0.0, "CCSD(T)": 0.1}, "spread_across_methods_in_powers_of_ten": 3.1, "in_ωB97M-V": {"set_by": "the products' parting", "ΔH_kJ_per_mol": 158, "log10_of_the_prefactor_of_exp(−ΔH/RT)_per_s": 18.7}}, "300 °C": {"log10_of_the_rate_per_s": {"ωB97M-V": 4.3, "PBE0-D3(BJ)": 4.7, "r²SCAN-D4": 5.7, "ωB97M(2)": 3.2, "CCSD(T)": 3.3}, "spread_across_methods_in_powers_of_ten": 2.5, "in_ωB97M-V": {"set_by": "the products' parting", "ΔH_kJ_per_mol": 157, "log10_of_the_prefactor_of_exp(−ΔH/RT)_per_s": 18.6}}, "400 °C": {"log10_of_the_rate_per_s": {"ωB97M-V": 6.4, "PBE0-D3(BJ)": 6.7, "r²SCAN-D4": 7.6, "ωB97M(2)": 5.5, "CCSD(T)": 5.5}, "spread_across_methods_in_powers_of_ten": 2.2, "in_ωB97M-V": {"set_by": "the products' parting", "ΔH_kJ_per_mol": 156, "log10_of_the_prefactor_of_exp(−ΔH/RT)_per_s": 18.5}}}, "species": [{"species": "BiH2(NEtMe)", "name": "(ethylmethylamido)dihydridobismuth", "formula": "C3H10BiN", "spin": "singlet", "starts_relaxed": {"by the learned potential": 32, "by DFT, until clearly higher": 3}, "in_PBE0-D3(BJ)": {"bonds_to_the_centre": [{"ligand": "H", "count": 1, "distances_Å": {"Bi–H": 1.81}, "bond_order": 0.93, "relaxed_force_constant_N_per_m": 177, "ligand's_intrinsic_charge_e": -0.14}, {"ligand": "H", "count": 1, "distances_Å": {"Bi–H": 1.788}, "bond_order": 0.97, "relaxed_force_constant_N_per_m": 196, "ligand's_intrinsic_charge_e": -0.11}, {"ligand": "NEtMe", "count": 1, "distances_Å": {"Bi–N": 2.153}, "bond_order": 0.86, "relaxed_force_constant_N_per_m": 205, "ligand's_intrinsic_charge_e": -0.32}], "angles_degrees": {"H–Bi–H": [90], "H–Bi–N": [90, 95]}, "centre's_charge_e": {"intrinsic": 0.57, "Bader": 1.06}, "dipole_moment_D": 0.98, "highest_filled_level_eV": -6.13, "orbital_gap_eV": 5.44, "zero_point_energy_kJ_per_mol": 321.0, "entropy_at_298_K_J_per_mol_K": 382, "strongest_harmonic_infrared_bands_[cm⁻¹,km/mol]": [[1741, 258], [1824, 241], [2918, 83], [2945, 87], [3112, 56]], "atoms_Å": "Bi 0.000 0.000 0.000; H 0.446 -1.716 0.367; H 1.402 0.558 0.959; C -3.351 0.348 0.354; C -2.628 -0.285 1.525; N -1.284 0.224 1.714; C -0.709 -0.287 2.938; H -2.895 0.083 -0.605; H -4.388 0.011 0.319; H -3.341 1.435 0.441; H -2.651 -1.386 1.427; H -3.187 -0.061 2.444; H -0.595 -1.384 2.948; H 0.274 0.153 3.111; H -1.354 -0.016 3.784"}}, {"species": "BiH2", "name": "bismuth dihydride", "formula": "H2Bi", "spin": "doublet", "⟨S²⟩_in_ωB97M-V": 0.753, "starts_relaxed": {"by the learned potential": 8, "by DFT, until clearly higher": 3}, "in_PBE0-D3(BJ)": {"bonds_to_the_centre": [{"ligand": "H", "count": 2, "distances_Å": {"Bi–H": 1.788}, "bond_order": 0.99, "relaxed_force_constant_N_per_m": 197, "ligand's_intrinsic_charge_e": -0.09}], "angles_degrees": {"H–Bi–H": [90]}, "centre's_charge_e": {"intrinsic": 0.19, "Bader": 0.57}, "centre's_intrinsic_spin_population": 1.06, "dipole_moment_D": 0.89, "highest_filled_level_eV": -6.08, "orbital_gap_eV": 3.09, "zero_point_energy_kJ_per_mol": 26.5, "entropy_at_298_K_J_per_mol_K": 243, "strongest_harmonic_infrared_bands_[cm⁻¹,km/mol]": [[773, 23], [1827, 461]], "atoms_Å": "Bi 0.000 0.000 0.000; H -1.733 -0.134 -0.418; H 0.311 -1.560 -0.816"}}, {"species": "NEtMe", "name": "ethylmethylaminyl radical", "formula": "C3H8N", "smiles": "CC[N]C", "spin": "doublet", "⟨S²⟩_in_ωB97M-V": 0.754}], "run_times": ["search over shapes, conformers and spins, with the learned potential OrbMol-v2, 3 runs (3 to 15 atoms): 12 to 51 s each on 4 vCPUs (AMD EPYC, Intel Xeon).", "PBE0-D3(BJ) relaxations and vibrations, in the DFT code (15 atoms): 230 s on 8 vCPUs (AMD EPYC).", "single points in four functionals, with PBE0's charges and bond orders, in the DFT code (15 atoms): 126 s on 8 vCPUs (AMD EPYC).", "PBE0-D3(BJ) relaxations and vibrations, in the DFT code, 2 runs (3 to 12 atoms): 32 to 92 s each on 4 vCPUs (AMD EPYC).", "single points in four functionals, with PBE0's charges and bond orders, in the DFT code, 2 runs (3 to 12 atoms): 35 to 47 s each on 4 vCPUs (AMD EPYC).", "PBE0 single points without and with spin–orbit coupling, in the DFT code, 3 runs (3 to 15 atoms): 5 to 33 s each on 4 vCPUs (AMD EPYC).", "CCSD(T) in a triple-zeta basis, and MP2 in a quadruple-zeta one, in the DFT code (15 atoms): 95 s on 16 vCPUs (AMD EPYC).", "CCSD(T) in a triple-zeta basis, and MP2 in a quadruple-zeta one, in the DFT code (3 atoms): 8 s on 4 vCPUs (AMD EPYC).", "CCSD(T) in a triple-zeta basis, and MP2 in a quadruple-zeta one, in the DFT code (12 atoms): 94 s on 8 vCPUs (AMD EPYC).", "PBE0-D3(BJ) single points of the two unrelaxed fragments, in the DFT code (3 atoms): 7 s on 4 vCPUs (AMD EPYC)."]}